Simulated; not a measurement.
{"formula": "CdZnS2", "space_group": "P-4m2", "property": "point defect", "of": {"defect": "S on Cd's site"}, "method": {"name": "r²SCAN supercell at one k-point, searched from several starting structures in PBEsol, corrected for its size, and set against HSE06's band edges", "program": "VASP 6.6.1, with our DFT code for the band edges and the permittivity, and pydefect 0.10.1 for the correction", "known_error": "This sort of defect wasn't checked systematically, but donors' levels deeper than 0.1 eV were 0.4 eV from measured ones on average, and anion vacancies' 0.6 eV; formation energies were 0.5 eV off for Schottky and Frenkel pairs, nearly all in halides, and a like calculation of neutral oxygen vacancies was 0.8 eV off."}, "notes": ["Charges from +4 to −2 were calculated, in a supercell of 48 atoms whose images lie 10.5 Å apart. There, at one k-point, VASP relaxed 23 defect structures with PBEsol, and then, with r²SCAN, the best at each charge that the defect held. A relaxation stops, often at its first step in the second functional, once it is predicted to gain under 4 meV more in the first or 8 meV in the second, and that gain is counted. One that runs out of steps may have up to 50 meV left. The size correction (after Kumagai and Oba) uses a static permittivity of 8.8 to 9.1 by axis.", "The remaining notes are on the crystal's structure and ground state.", "The gap in r²SCAN is typically 20 to 30% too narrow, by our tests."], "caution": "Some of these results are doubtful; see the notes after them.", "structure": {"cell": {"a": 3.953, "c": 5.709}, "sites": [["Cd", "1a", 0, 0, 0], ["Zn", "1c", 0.5, 0.5, 0.5], ["S", "2g", 0, 0.5, 0.276]], "relaxed_in": "r²SCAN", "starting_structure": "a calculated one from the Materials Project"}, "values": {"host_band_gap_eV": 2.54, "stable_charges": [2, 1, 0, -2], "further_charges_may_be_stable": true, "transition_levels": [{"charges": "+2/+1", "above_valence_band_eV": 0.03, "below_conduction_band_eV": 2.51}, {"charges": "+1/0", "above_valence_band_eV": 0.68, "below_conduction_band_eV": 1.86}, {"charges": "0/-2", "above_valence_band_eV": 2.0, "below_conduction_band_eV": 0.54}], "formation_energy_with_fermi_level_at_valence_band_top_eV": {"+3": 1.5, "+2": 1.1, "+1": 1.13, "0": 1.8, "-1": 3.86, "-2": 5.8}, "formation_energy_with_fermi_level_in_mid_gap_eV": 1.8, "growth_for_these_energies": {"favours_the_defect": "most", "chemical_potentials_from_elements_at_0_K_eV": {"S": 0.0, "Cd": -1.62}, "in_equilibrium_with": ["the phases into which the crystal would decompose, in its place", "elemental S", "solid ZnS from the Materials Project"]}, "opposite_growth": {"chemical_potentials_from_elements_at_0_K_eV": {"S": -1.62, "Cd": 0.0}, "in_equilibrium_with": ["the phases into which the crystal would decompose, in its place", "elemental Cd", "solid ZnS from the Materials Project"], "adds_to_formation_energy_eV": 3.24}, "unpaired_electrons": {"+2": 0, "+1": 1, "0": 0, "-2": 0}, "capture_of_a_carrier": {"charge_before": 1, "captures": "electron", "zero_phonon_line_eV": 1.86, "relaxation_energy_eV": 0.37, "mean_phonon_energy_meV": 22, "huang_rhys_factor": 16.6, "classical_barrier_to_nonradiative_capture_eV": 1.49, "emission_peak_if_radiative_eV": 1.49, "emission_width_at_300_K_eV": 0.34}}, "ground_state": {"method": "r²SCAN", "program": "our DFT code", "energy_above_hull_meV_per_atom": 20, "magnetic_order": "none"}, "notes_on_the_results": {"notes": ["Aligned by the mean electrostatic potential, HSE06's valence-band top lies 0.42 eV below r²SCAN's, and its conduction-band bottom 0.20 eV above r²SCAN's, whose gap is 1.92 eV with the supercell's settings. Unless it is said below, a deep level stays put while those edges move, so its depth changes by that edge's shift.", "The level (0/−2) takes more than one electron at once, but there the charge −1 lies 0.06 eV higher, so near that a negative U isn't shown.", "At a charge of +2, it has 2 S at 2.08 Å, where Cd had 4 S at 2.53 Å, and lies 0.4 Å off the site. At a charge of +1, with one unpaired electron and 74% of the atoms' spin on three S, it has 2 S at 2.10 Å, where Cd had 4 S at 2.53 Å, and lies 0.6 Å off the site. At a charge of 0, it has 2 S at 2.13 Å, where Cd had 4 S at 2.53 Å, and lies 0.9 Å off the site. At a charge of −2, it has 1 S at 2.09 Å and 1 Cd at 2.50 Å, where Cd had 4 S at 2.53 Å, and lies 1.5 Å off the site, and one S atom has moved 0.8 Å away from the defect's site.", "These energies put the crystal 20 meV per atom above its competing phases, which is within the functional's error, so the chemical potentials are those at which those phases coexist.", "At a charge of +1 the defect can capture an electron from the conduction-band bottom, which frees 1.86 eV. The atoms then move, by 3.7 amu^½ Å in mass-weighted distance, and give 0.37 eV to phonons, so the emission peaks at 1.49 eV. Of that relaxation, 0.13 eV is the correction for the cell's size, mostly for the ions' polarisation beyond it. The motion and its forces are only those within the cell. By the forces that set off that motion, the phonons' mean energy is 22 meV, and so the Huang–Rhys factor is 17. That makes the band 0.22 eV wide at half its height in the cold, and 0.34 eV at 300 K. The two states' parabolas cross 1.5 eV up, which is the classical barrier to capture without light. Any error in HSE06's gap passes into these energies. Stiff modes rule the phonons' mean energy, so the Huang–Rhys factor is a lower bound. In our tests in GaN, this method's emission peaks were 0.15 to 0.9 eV too low.", "So near the valence-band top, and at so high a charge, (+2/+1) may not lie in the gap at all, given the error of the correction for the cell's size.", "With the Fermi level at the valence-band top, the formation energy is 2.48 eV at a charge of +4. By these runs that charge is never stable, and in a larger cell the defect may not keep it.", "At a charge of +3, where it isn't stable, the last carriers may be the band's own, which only so small a cell holds near the defect. The size correction reaches 1.8 eV, so the energy at a charge of +3 is less sure. The level (+2/+1) lies inside r²SCAN's own valence band, and would leave the gap if it moved with that edge to HSE06's. The level (+2/+1) lies so near the valence-band top that the charge +2 may not be stable. Places off the site weren't searched at a charge of +4, and so small an ion may lie lower at one. Only the nearest neighbours are listed, so longer bonds may be left out. HSE06 often makes so wide a gap too narrow, by a few tenths of an eV or, in the widest, by over 2 eV, so levels may lie further from one edge or both than is given, and one just inside the true gap may be missed. The edges' error also passes into the formation energies of charged states, and of those with a shallow or localised carrier.", "The remaining notes are on the crystal's structure and ground state.", "Another structure of this formula, one built by analogy in space group I-42d, lies 12 meV per atom below the crystal."]}, "run_times": {"this_property": ["Our DFT code, r²SCAN single point (4 atoms, 96 k-points): 2 s on 4 vCPUs (Intel Xeon).", "Our DFT code, HSE06 single point (4 atoms, 108 k-points): 6 s on 16 vCPUs (Intel Xeon).", "Our DFT code, r²SCAN single point with band energies (4 atoms, 216 k-points, bands at 4 k-points): 4 s on 4 vCPUs (Intel Xeon).", "Our DFT code, r²SCAN DFPT Γ-point phonons, permittivity and Born charges with their ground state (4 atoms, 150 k-points, 600-point k-mesh for the field's response in a reduced basis): 1.7 min on 4 vCPUs (Intel Xeon).", "pydefect, finite-size charge corrections, 25 runs: 2 to 4 s each on 4 vCPUs, summing to 60 s.", "Its runs, timed or not, include those on the perfect crystal, and any on an element, but not those behind its hull of competing phases."]}}